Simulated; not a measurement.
{"formula": "MgZnSe2", "space_group": "I-42d", "property": "point defect", "of": {"defect": "F on Se's site"}, "method": {"name": "r²SCAN+rVV10 supercell at one k-point, searched from several starting structures in PBEsol, corrected for its size, and set against HSE06's band edges", "program": "VASP 6.6.1, with our DFT code for the band edges and the permittivity, and pydefect 0.10.1 for the correction", "known_error": "Twenty donors' levels were 0.15 eV from measured ones on average, but the seven deeper than 0.1 eV were 0.4 off and the worst 1.4; formation energies were 0.5 eV off for Schottky and Frenkel pairs, nearly all in halides, and a like calculation of neutral oxygen vacancies was 0.8 eV off."}, "notes": ["Charges from +1 to −1 were calculated, in a supercell of 48 atoms whose images lie 10.8 Å apart. There, at one mean-value k-point, away from Γ, VASP relaxed ten defect structures with PBEsol, and then, with r²SCAN+rVV10, the best at each charge that the defect held. A relaxation stops, often at its first step in the second functional, once it is predicted to gain under 4 meV more in the first or 8 meV in the second, and that gain is counted. One that runs out of steps may have up to 50 meV left. The size correction (after Kumagai and Oba) uses a static permittivity of 7.8 to 7.9 by axis.", "The remaining notes are on the crystal's structure and ground state.", "The gap in r²SCAN+rVV10 is typically 20 to 30% too narrow, by our tests."], "caution": "Some of these results are doubtful; see the notes after them.", "values": {"host_band_gap_eV": 3.06, "stable_charges": [1, -1], "transition_levels": [{"charges": "+1/-1", "above_valence_band_eV": 2.29, "below_conduction_band_eV": 0.77}], "formation_energy_with_fermi_level_at_valence_band_top_eV": {"+1": -0.25, "0": 2.49, "-1": 4.33}, "formation_energy_with_fermi_level_in_mid_gap_eV": 1.28, "growth_for_these_energies": {"favours_the_defect": "most", "chemical_potentials_from_elements_at_0_K_eV": {"F": -5.16, "Se": -1.66}, "in_equilibrium_with": ["the phases into which the crystal would decompose, in its place", "elemental Zn", "solid MgF₂ from the Materials Project"]}, "capture_of_a_carrier": {"charge_before": -1, "captures": "hole", "zero_phonon_line_eV": 1.83, "relaxation_energy_eV": 0.82, "mean_phonon_energy_meV": 19, "huang_rhys_factor": 42.2, "classical_barrier_to_nonradiative_capture_eV": 0.31, "emission_peak_if_radiative_eV": 1.01, "emission_width_at_300_K_eV": 0.5}}, "structure": {"cell": {"a": 5.8, "c": 11.514}, "sites": [["Mg", "4a", 0, 0, 0], ["Zn", "4b", 0, 0, 0.5], ["Se", "8d", 0.2657, 0.25, 0.125]], "relaxed_in": "r²SCAN+rVV10", "starting_structure": "a calculated one from the Alexandria database"}, "ground_state": {"method": "r²SCAN+rVV10", "program": "our DFT code", "energy_above_hull_meV_per_atom": 25, "magnetic_order": "none"}, "notes_on_the_results": {"notes": ["Aligned by the mean electrostatic potential, HSE06's valence-band top lies 0.34 eV below r²SCAN+rVV10's, and its conduction-band bottom 0.15 eV above r²SCAN+rVV10's, whose gap is 2.58 eV with the supercell's settings. Unless it is said below, a deep level stays put while those edges move, so its depth changes by that edge's shift.", "The level (+1/−1) takes more than one electron at once (negative U), and there the charge 0 lies 0.45 eV higher.", "At a charge of +1, it has 2 Mg at 1.91 Å, where Se had 2 Zn at 2.45 Å and 2 Mg at 2.56 Å (of which 2 Zn are now 3.51 to 3.60 Å away), and lies 0.8 Å off the site. At a charge of −1, it has 2 Mg at 1.88 Å, where Se had 2 Zn at 2.45 Å and 2 Mg at 2.56 Å (of which 2 Zn are now 2.96 to 3.15 Å away), and lies 1.3 Å off the site, and one Zn atom has moved 1.0 Å towards the defect's site.", "These energies put the crystal 25 meV per atom above its competing phases of other formulas, which is within the functional's error, so it is taken as level with them, which narrows the chemical potentials' range or fixes them.", "At a charge of −1 the defect can capture a hole from the valence-band top, which frees 1.83 eV. The atoms then move, by 9.4 amu^½ Å in mass-weighted distance, and give 0.82 eV to phonons, so the emission peaks at 1.01 eV. Of that relaxation, 0.11 eV is the correction for the cell's size, mostly for the ions' polarisation beyond it. The motion and its forces are only those within the cell. By the forces that set off that motion, the phonons' mean energy is 19 meV, and so the Huang–Rhys factor is 42. That makes the band 0.30 eV wide at half its height in the cold, and 0.50 eV at 300 K. The two states' parabolas cross 0.31 eV up, which is the classical barrier to capture without light. Any error in HSE06's gap passes into these energies. This capture is at the level (0/−1), 1.83 eV above the valence-band top and 1.23 eV below the conduction-band bottom. That isn't among the levels above, since the state at a charge of 0 misses being stable by 0.45 eV where it comes nearest. In that state, with one unpaired electron and 46% of the atoms' spin on two Zn, it has 2 Mg at 1.90 Å, where Se had 2 Zn at 2.45 Å and 2 Mg at 2.56 Å (of which 2 Zn are now 3.16 to 3.19 Å away), and lies 1.0 Å off the site. Stiff modes rule the phonons' mean energy, so the Huang–Rhys factor is a lower bound. In our tests in GaN, this method's emission peaks were 0.15 to 0.9 eV too low.", "F₂ is taken as no richer than at 1000 K and 1 bar, and all else is at 0 K. With the Fermi level less than 0.25 eV above the valence-band top its energy is below zero, so it would form until it had pushed the Fermi level back.", "Only the nearest neighbours are listed, so longer bonds may be left out. HSE06 often makes so wide a gap too narrow, by a few tenths of an eV or, in the widest, by over 2 eV, so levels may lie further from one edge or both than is given, and one just inside the true gap may be missed. The edges' error also passes into the formation energies of charged states, and of those with a shallow or localised carrier.", "Another form of this crystal is 1 meV per atom lower, so this one may be unstable to a distortion that this supercell can't hold."]}, "run_times": {"this_property": ["Our DFT code, r²SCAN single point, 2 runs (8 atoms): 7 s (75 k-points) and 12 s (200 k-points) on 4 vCPUs (AMD EPYC).", "Our DFT code, r²SCAN single point with band energies, 3 runs (8 atoms): from 9 s (75 k-points, bands at 3 k-points) to 16 s (75 k-points, bands at 49 k-points) on 4 vCPUs (AMD EPYC), summing to 34 s.", "Our DFT code, HSE06 single point (8 atoms, 75 k-points): 32 s on 16 vCPUs (AMD EPYC).", "Our DFT code, r²SCAN DFPT Γ-point phonons, permittivity and Born charges with their ground state (8 atoms, 75 k-points, further k-points of its own for the field's response): 28 s on 16 vCPUs (AMD EPYC).", "pydefect, finite-size charge corrections, 10 runs: 2 to 5 s each on 4 vCPUs (AMD EPYC), summing to 35 s.", "Its runs, timed or not, include those on the perfect crystal, and any on an element, but not those behind its hull of competing phases."]}}